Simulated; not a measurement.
{"formula": "LuMoO4", "space_group": "C2/c", "property": "refractive index and optical absorption", "method": {"name": "r²SCAN+U by independent particles, moved to HSE06's gap, without excitons, local fields, phonons or spin–orbit coupling", "program": "dft", "known_error": "We have no test on magnets, and in our tests on 54 other crystals with direct gaps over 1.2 eV, it missed the refractive index measured below the gap by 3% on average."}, "notes": ["In a magnet one shift for all transitions is crude, and those within an ion's own shell, which colour many such crystals, are missing.", "r²SCAN puts lutetium's filled 4f level too high, so it may form the valence top here or mix into it, where a real crystal's doesn't.", "The onsets share the error of HSE06's gap. In our one test on a magnet of a 4d or 5d metal HSE06's gap was about 2 eV wider than the measured one, and in 44 magnetic insulators of 3d metals it missed by 0.7 eV on average.", "The remaining notes are on the crystal's structure and ground state.", "The gap in r²SCAN+U may be too narrow, but a U on Mo or W can also open a gap in a crystal that is really a metal.", "r²SCAN+U can choose the wrong magnetic order, or give one to a crystal that really has none.", "A U can give moments to a compound with one d electron that really has none, as it does the metal SrVO₃, and VO₂, whose ions really pair."], "caution": "Some of these results are doubtful; see the notes after them.", "values": {"refractive_index_at_long_wavelengths": 2.31, "electronic_permittivity": 5.32, "refractive_index_at_589_nm": 2.42, "refractive_index_at_589_nm_by_polarisation": {"nearly perpendicular to the ac plane": 2.35, "nearly perpendicular to the bc plane": 2.37, "at 3° from c": 2.53}, "birefringence_at_long_wavelengths": 0.159, "birefringence_at_589_nm": 0.182, "abbe_number": null, "onset_of_direct_absorption_at_1_per_μm_eV": 2.25, "onset_above_band_gap_eV": 0.73, "onset_of_direct_absorption_at_10_per_μm_eV": 3.95, "direct_absorption_at_589_nm_per_μm": 0.64, "efficiency_of_an_ideal_solar_cell_0.5_μm_thick_by_direct_absorption_percent": 9.6}, "structure": {"cell": {"a": 6.891, "b": 10.844, "c": 5.028, "beta": 131.41}, "sites": [["Lu", "4e", 0, 0.1317, 0.25], ["Mo", "4e", 0, 0.6018, 0.25], ["O", "8f", 0.1509, 0.2923, 0.6429], ["O", "8f", 0.2458, 0.4664, 0.2128]], "relaxed_in": "r²SCAN+U (U = 2.7 eV on Mo)", "starting_structure": "a calculated one from the Alexandria database"}, "ground_state": {"method": "r²SCAN+U", "program": "dft", "energy_above_hull_meV_per_atom": 0, "magnetic_order": "antiferromagnetic"}, "notes_on_the_results": {"notes": ["Every transition is moved up by 0.31 eV, which makes the least direct gap 1.59 eV, as in HSE06. The band gap in HSE06 is 1.52 eV, and without phonons nothing is absorbed between the two.", "The transition across r²SCAN+U's least direct gap is forbidden or nearly so: its Kane energy 2|p|²/m is under 0.01 eV. The first transition at that point whose mean Kane energy is 1 eV or more lies 1.86 eV higher.", "Direct absorption that is under 1 per μm, but can still matter in a thick piece, begins at the least direct gap of 1.59 eV.", "Some polarisation reaches 1 per μm at 2.08 eV, and each has done so by 2.85 eV. But they don't all reach it at once until 3.20 eV.", "Up to 9 eV, the mean ε₂, smoothed, has peaks of 0.21 at 2.3 eV and 5.3 at 5.5 eV.", "Light of 589 nm lies above the direct gap, so the index there is the real part of a complex one, which we haven't tested and which can change fast with the wavelength. The mean index rises by 0.0401 from 656 to 486 nm, for an Abbe number of 35.4, which doesn't count, since the crystal absorbs at or near those wavelengths.", "Sunlight (AM1.5G) offers 28.2 mA/cm² above the band gap of 1.52 eV, of which a film 500 nm thick on a mirror, with no reflection at its front, absorbs 8.8. With only the radiative loss of a perfect absorber with that gap, a film's efficiency would be 9.6%.", "HSE06 can hold up moments and open a false gap in a compound of a 4d or 5d metal that is really a metal, as many ruthenates and molybdates are.", "The remaining notes are on the crystal's structure and ground state.", "A U works against bonds between atoms of Mo or W, and favours moments in their place: in our tests with r²SCAN, it removed the pairs of MoO₂'s measured structure, and took the real La₂Mo₂O₇ from 9 to 67 meV per atom above the hull. Here such atoms have moments and lie near enough to bond, so those moments, the structure and any gap may be false, and the crystal may seem more stable than it is."]}, "run_times": {"this_property": ["HSE06 single point with band energies, 2 runs (24 atoms, 30 k-points, bands at 2 k-points, spin-polarised): 4.3 to 9.1 min each on 16 vCPUs.", "PBEsol+U single point, 2 runs (24 atoms, 12 k-points, spin-polarised): 11 to 12 s each on 4 vCPUs (AMD EPYC).", "PBEsol+U search for the lowest filling of the orbitals (24 atoms, 12 k-points, spin-polarised, light settings): 1.7 min on 4 vCPUs (AMD EPYC).", "r²SCAN+U single point with independent-particle optics, 2 runs (24 atoms, 144 k-points, spin-polarised): 70 s (1 k-point for the optics, 70 empty bands) and 45 min (105 empty bands) on 16 vCPUs (AMD EPYC).", "Together these used 16 vCPU-hours."]}}